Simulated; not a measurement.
{"defect": "a dangling bond on C, backed by three Si", "passivant": "F", "place": "1.1 Å into the 4H-SiC from interface 2, the C face, (000-1), of 4H-SiC under Al₂O₃", "stack": "Al₂O₃ on 4H-SiC(0001)", "series": ["one dangling bond's passivants (at H172, a dangling bond on C, backed by three Si) in a stack of Al₂O₃ on 4H-SiC(0001), by the passivant", "F on the dangling bonds in a stack of Al₂O₃ on 4H-SiC(0001)"], "model": "The clean cell has 285 atoms and is 11.1 × 11.1 Å in the plane. It repeats 12 Å of 4H-SiC and 12 Å of amorphous Al₂O₃, with no vacuum. The cell is a periodic stack of 12 Å of 4H-SiC(0001), at its own r²SCAN lattice in the plane, and 12 Å of amorphous Al₂O₃, of about 3.1 g/cm³. The channel's two faces have 13 Si–O, 7 C–Al, 6 C–O, 2 C–H and 2 Si–H bonds. The film has just enough oxygen to close every shell. The learned potentials NEP89 and PET-MAD melted the film and cooled it over about 90 ps, with restraints that kept the faces' chosen bonds, the layers and a small dipole, and kept it from crystallising. It was chosen from several such quenches for a clean gap and a weak field in the channel, in r²SCAN. r²SCAN made and undid 12 defects in it, to let it settle, and relaxed its atoms and its period. A real interface has many local structures, and this is only one model. The disorder of so small a cell leaves a built-in field of about 0.9 V/nm in the film, in HSE06, which shifts its levels with depth.", "method": "Plane-wave PAW DFT in our DFT code, with waves that fade out about a cutoff of 510 eV and end at 561, the one k-point (¼, ¼, ¼) and 0.01 eV of Gaussian smearing. The meta-GGA r²SCAN and the screened hybrid HSE06 each relaxed all the atoms, at a fixed lattice. The learned potential PET-MAD, which knows no charge, relaxed 12 starts of the bare defect and 40 with the passivant, and proposed their forms. Rough neutral single points, and then the relaxed states' orbitals, suggested which charges could be stable with the Fermi level between about -1.6 and 3.2 eV on HSE06's scale below. No charge past ±4 was tried, nor past ±2 in a cell that differs from the clean one only by an O atom or an added H. r²SCAN relaxed the likeliest forms, and any that were built by rule, with the charge +1, 0 or −1 when bare and 0 with the passivant. In each charge that the passivated one held, it also relaxed any new form among the lowest two that another learned potential found from those forms and 32 or more distortions. For the passivated defect that search had two rounds, whose starts and forms are counted together, repeats included. The second had more and other distortions, and handed up to twice as many forms to r²SCAN. HSE06 relaxed the lowest of them, and further starts. Each charge's lowest state was then solved again with a free spin and a search for lower electronic states. A charge counts only if it stays at the defect, and its periodic images are removed by this study's own solution of Komsa and Pasquarello's model for layered dielectrics. The single points are only of the charges that HSE06 holds. So small a cell can't show a shallow level. A layer's band edges are calculated apart, in the same functional on a k-mesh, and lined up by the potential at its inner atoms. They are the bulk material's, and lack a thin layer's confinement, though a monolayer's are those of the lone sheet. A crystal's have r²SCAN's shift from spin–orbit coupling, which nothing else has, and a glass's lie in the tails of its bands. No energy has vibrations or temperature.", "known_errors": "Against 10 measured activation energies of H₂'s reaction with dangling bonds and of the H's loss, with zero-point terms, HSE06 was 0.35 eV off on average (16% of their size). That missed our marks, but beat predicting no change between like cases. The others' mean misses were: HISS 0.36 eV (17%), r²SCAN 0.39 eV (18%). At the Si and Ge of a channel, its barriers counted from H₂ in the gas were on average 0.33 eV too low (21%), and its energies to free an H atom 0.48 eV too high (18%). Some of the measured barriers count from H₂ dissolved in the oxide, which could move that first error by 0.1 eV (6%) either way. Those are all in Si, SiGe, SiC or SiO₂, and no other material's, passivant's or step's energy was checked. r²SCAN's anharmonic X–H stretches were on average 2.6% from 12 measured ones, some of them on free surfaces. That failed our check, as it did no better between like cases than predicting no change. Against 10 measured levels of dangling bonds at Si and SiC under SiO₂, HSE06 was 0.58 eV off on average (28% of the gap). That failed our check, as it did no better between like cases than predicting no change. On Si its +1/0 levels were on average 0.31 eV too low (28%), and its 0/−1 levels 0.13 eV too high (12%). On SiC those of a C adatom over a second-layer C, which may not be the measured centre, were 2.01 eV too high (62%). On the hollow site, which was tried afterwards, its +1/0 level was 0.43 eV too low (13%), and its 0/−1 level 0.92 eV too high (28%). Against 46 measured levels of main-group defects in bulk crystals, placed in the middle of such stacks' channels, HSE06 gave a value for 43, and was 0.13 eV off on average (7% of the gap). That missed our marks, but beat predicting no change between like cases. Against 24 measured levels of transition metals placed likewise, HSE06 was 0.18 eV off on average (13% of the gap). That passed our check. Against 9 measured levels in insulators, which are less surely assigned, HSE06 gave a value for 7, and was 0.54 eV off on average (8% of the insulator's calculated gap), mostly too low. That missed our marks, but beat predicting no change between like cases. Against 36 measured valence offsets at insulators, HSE06 was 0.73 eV off on average (36% of their size), mostly too low. That missed our marks, but beat predicting no change between like cases. HSE06's isotropic hyperfine couplings were a median of 22% from 9 measured ones. That missed our marks, but beat predicting no change between like cases. This stack's HSE06 barrier for holes from 4H-SiC into amorphous Al₂O₃, at its (0001) face, is 0.25 eV (14%) under one laboratory's measurement. This stack's HSE06 barrier for electrons from 4H-SiC into amorphous Al₂O₃, at its (0001) face, is 0.89 eV (57%) under one laboratory's measurement. A 4×4 k-mesh moved r²SCAN's formation energies of seven defects by up to 0.03 eV (about 1%) in a stack on Si that is 12 Å wide, and a Si vacancy's by 0.18 eV (about 5%) in one of 11 Å. The search for forms had one round unless the method says two, and it can miss a lower one, above all in a glass. After one round, a harder search put some charge over 0.1 eV lower in r²SCAN in 18 of 70 random defects, by 0.55 eV on average (19% of those formation energies) and up to 1.3. After two, a third round did so in 8 of 50 others, by 0.47 eV on average (23% of those formation energies) and up to 1.0. A state with fewer than two unpaired electrons had our DFT code's light search for lower electronic states, and its standard one lowered none of 180 such states. In 139 defects, VASP's r²SCAN levels on the same structures differed by 0.02 eV on average (0.8% of the first layer's HSE06 gap). In 73 cases drawn at random, a wider search from another seed found a passivated form over 0.1 eV lower in r²SCAN for 21, by up to 3.44 eV (74% of its binding energy). In 69 cases, VASP's r²SCAN binding energy on the same structures differed by 0.03 eV on average (0.5%).", "notes": ["The stack was built round an H atom at this site, so a larger passivant may have less room than one that was there as the insulator grew.", "In each charge the search preferred forms in which the passivant stays as a cap on that atom. One with other bonds can be lower.", "In HSE06 the passivant isn't only a cap, as it also bonds to other atoms: in charge 0, Al261. Such a charge's energies aren't those of one bond.", "The lone interstitial: In HSE06's charge +1 it brings the new bonds Si51–F286 and C66–F286. In HSE06's charge −1 it brings the new bonds C8–C35, Si51–F286, Si60–F286, O170–Al244 and Al254–O282. In HSE06's charge −1 the stack has rebonded well beyond the defect, and an atom over 5 Å away has moved by over 1 Å. Its energy and levels include that rearrangement. In HSE06's charge −1 one of the interface's own C–O bonds has broken (C8–O171), which takes up to two electrons. A level that breaks it may be the stack's own, and not the defect's.", "In HSE06 the conduction band of amorphous Al₂O₃ reaches into the gap of 4H-SiC, to 2.97 eV, so a level or a Fermi level over that lies in that band.", "Bare: At a level outside the gap of 4H-SiC, one of the two charges would in time give its carrier to those bands. It stays at the defect here, since this thin cell's gap is wider or its own atoms hold it.", "With the passivant: In charge 0 the atoms ended in different forms in HSE06 and r²SCAN, so part of their difference is one of structure.", "With the passivant: No other charge was run, as no form had an orbital at the defect that could take one in that range. This cell can't show a shallow level."], "conventions": "Edges, levels and orbitals count from each functional's own valence edge of 4H-SiC, where that layer comes nearest to the bare defect, though a lone interstitial inside that layer counts from the edge at its own place. A built-in field makes that edge vary with depth, which moves any energy that changes the charge. A binding energy is what it takes to remove the passivant, and a reaction energy is negative where passivation gives energy off. An energy at an edge or at mid-gap has the Fermi level there in 4H-SiC, and each defect in its lowest held charge. Atoms keep their numbers in the clean stack, added ones follow those, and z runs across the layers. Each near atom is at its periodic image nearest the defect, so a bond may cross the cell's edge. An IAO charge is an atom's charge in our DFT code's intrinsic atomic orbitals.", "band_edges_eV": {"HSE06": {"4H-SiC": {"valence": 0.0, "conduction": 3.13}, "amorphous Al₂O₃": {"valence": -2.47, "conduction": 2.97}}, "HISS": {"4H-SiC": {"valence": 0.0, "conduction": 3.67}, "amorphous Al₂O₃": {"valence": -2.8, "conduction": 3.71}}, "TASK": {"4H-SiC": {"valence": 0.0, "conduction": 2.96}, "amorphous Al₂O₃": {"valence": -2.29, "conduction": 3.83}}, "r²SCAN": {"4H-SiC": {"valence": 0.0, "conduction": 2.6}, "amorphous Al₂O₃": {"valence": -2.04, "conduction": 2.34}}, "G₀W₀ from HSE06, in the bulk crystal, on HSE06's scale, with no like correction to the defect's levels": {"known_error": "G₀W₀'s edges aren't shown to be better than the hybrids'. It has no vertex terms or vibrations, its gap of Si is 1.41 eV, or 26% over the 1.12 measured at room temperature, and a start from r²SCAN made seven crystals' gaps 6 to 15% narrower.", "4H-SiC": {"valence": -0.68, "conduction": 3.01}}}, "binding_energy_eV": {"against a free F atom": {"with both in charge 0": {"HSE06": 3.33, "HISS": 3.41, "r²SCAN": 3.35}, "at the valence edge": {"HSE06": 3.33, "HISS": 3.41, "r²SCAN": 3.35}, "at mid-gap": {"HSE06": 3.03, "HISS": 3.28, "r²SCAN": 2.99}, "at the conduction edge": {"HSE06": 1.46, "HISS": 1.44, "r²SCAN": 1.68}}, "against interstitial F, as found at one place 4.8 Å into the 4H-SiC": {"at the valence edge, where HSE06 gives that the charge +1": {"HSE06": 3.4, "r²SCAN": 3.61}}}, "reaction_energy_at_mid-gap_eV": {"exchanging atoms with F₂ molecules": {"HSE06": -2.26, "HISS": -2.63, "r²SCAN": -2.13}, "from HF, giving off 1/2 H₂": {"HSE06": 0.65, "HISS": 0.41, "r²SCAN": 0.69}}, "effect on the gap of 4H-SiC": {"bare, it has a deep level in the gap; with the passivant, it is neutral across the gap": ["HSE06", "HISS", "r²SCAN"]}, "lowest_held_charges_as_the_Fermi_level_rises_through_that_gap": {"bare": {"HSE06": ["0", "−1"], "HISS": ["0", "−1"], "TASK": ["0", "−1"], "r²SCAN": ["0", "−1"]}, "passivated": {"HSE06": ["0"], "HISS": ["0"], "r²SCAN": ["0"]}}, "charge_transition_levels_eV": {"bare": {"+1/0": {"HSE06": -0.11, "HISS": -0.06, "TASK": -0.37}, "0/−1": {"HSE06": 1.27, "HISS": 1.71, "TASK": 0.77, "r²SCAN": 0.94}}, "passivated": "No deep level was found."}, "agreement_of_the_functionals": {"spread_of_the_binding_energy_at_mid-gap": "0.29 eV, or 10% of HSE06's binding energy", "all_give_the_reaction_with_the_elements_one_sign": true, "all_give_one_effect_on_the_gap": true}, "bare_at_mid-gap_in_HSE06": [{"charge": "−1", "net_spin_moment_mu_B": 0, "atoms": [{"atom": "C14", "bonds_angstrom": {"Si28": 1.824, "Si26": 1.85, "Si29": 1.853, "Al261": 2.332}, "bond_angles_degrees": [72.5, 107.5, 108.7, 108.9, 114.3, 134.2], "iao_charge": -1.11, "iao_charge_in_the_clean_stack": -0.97}], "new_bonds_angstrom": {"C14–Al261": 2.33, "O256–Al261": 2.27}, "largest_move_of_a_host_atom_angstrom": {"within 5 Å": 0.64, "beyond": 0.22}, "localised_orbitals": [{"eV": 0.4, "spin": "both", "filling": 1.0, "share_on_the_near_atoms": 0.59, "largest_shares": {"C14": 0.23, "C3": 0.05, "O168": 0.04}}], "included_correction_for_periodic_images_eV": 0.11}], "passivated_in_HSE06": [{"charge": "0", "net_spin_moment_mu_B": 0, "atoms": [{"atom": "F286", "bonds_angstrom": {"C14": 1.484, "Al261": 2.148}, "bond_angles_degrees": [111.9], "iao_charge": -0.28}, {"atom": "C14", "bonds_angstrom": {"F286": 1.484, "Si28": 1.882, "Si29": 1.888, "Si26": 1.897}, "bond_angles_degrees": [99.7, 104.3, 110.6, 112.2, 112.6, 115.9], "iao_charge": -0.52, "iao_charge_in_the_clean_stack": -0.97}, {"atom": "O154", "bonds_angstrom": {"Si139": 1.637, "Al221": 1.809}, "bond_angles_degrees": [129.2], "iao_charge": -0.88, "iao_charge_in_the_clean_stack": -0.85}, {"atom": "Al274", "bonds_angstrom": {"O199": 1.815, "O189": 1.835, "O257": 1.851, "O153": 1.863}, "bond_angles_degrees": [81.2, 94.3, 101.5, 104.9, 108.1, 149.0], "iao_charge": 1.37, "iao_charge_in_the_clean_stack": 1.34}, {"atom": "O159", "bonds_angstrom": {"Si144": 1.623, "Al197": 1.787}, "bond_angles_degrees": [127.9], "iao_charge": -0.9, "iao_charge_in_the_clean_stack": -0.86}, {"atom": "Al221", "bonds_angstrom": {"O154": 1.809, "O223": 1.834, "O238": 1.919, "O155": 1.995, "O199": 2.0}, "iao_charge": 1.31, "iao_charge_in_the_clean_stack": 1.28}, {"atom": "O178", "bonds_angstrom": {"Al207": 1.759, "Al249": 1.848, "Al251": 1.937}, "bond_angles_degrees": [91.3, 113.5, 146.1], "iao_charge": -0.88, "iao_charge_in_the_clean_stack": -0.9}, {"atom": "Al183", "bonds_angstrom": {"O282": 1.813, "O252": 1.825, "O276": 1.915, "O256": 1.969, "O212": 1.98}, "iao_charge": 1.34, "iao_charge_in_the_clean_stack": 1.34}], "new_bonds_angstrom": {"C14–F286": 1.48, "O156–Al248": 2.07, "O170–Al244": 2.17, "O178–Al251": 1.94, "Al183–O256": 1.97, "Al186–O272": 2.23, "Al197–O278": 2.13, "Al261–F286": 2.15}, "broken_bonds_angstrom": {"O154–Al274": 2.41, "O159–Al221": 2.76, "O178–Al183": 2.46, "Al193–O256": 2.91, "Al197–O238": 2.44}, "largest_move_of_a_host_atom_angstrom": {"within 5 Å": 0.74, "beyond": 0.48}, "included_correction_for_periodic_images_eV": 0.0, "near_atoms_angstrom": {"F286": [0.13, -0.02, -0.73], "C14": [-0.13, 0.02, 0.73], "Si28": [1.14, -1.24, 1.32], "Si29": [0.32, 1.79, 1.23], "Si26": [-1.91, -0.52, 1.11], "Al261": [0.96, -1.91, -1.34], "O168": [2.51, -0.93, -0.86], "O266": [-0.67, -1.72, -2.25], "C3": [2.78, -0.7, 0.56], "C13": [0.71, -2.84, 0.42], "O173": [-0.52, 2.82, -0.92], "O190": [-1.67, 1.0, -2.35], "Al249": [1.25, 2.34, -1.56], "C15": [-0.94, 2.95, 0.48], "O256": [1.75, 0.98, -2.64], "Al193": [-0.82, -0.21, -3.29], "C43": [1.13, -1.21, 3.13], "C44": [0.28, 1.75, 3.07], "C41": [-1.87, -0.48, 2.99], "O178": [2.44, 3.51, -2.34], "Al183": [2.77, 1.82, -4.1], "O282": [4.16, 1.63, -2.96], "O276": [3.1, -0.03, -4.51], "Al207": [4.12, 3.19, -1.93], "Al251": [1.06, 4.86, -2.53], "O252": [1.71, 2.58, -5.38], "O212": [3.94, 3.28, -4.71], "O189": [2.49, -1.95, -9.04], "O223": [1.54, 2.29, -9.25], "O199": [3.99, 0.58, -9.31], "Al274": [3.79, -1.09, -10.01], "O238": [3.83, 3.58, -9.43], "O257": [5.18, -2.07, -9.3], "Al221": [3.04, 2.05, -10.28], "Si139": [3.23, 0.99, 11.18], "O154": [3.02, 0.68, -11.46], "O155": [2.09, 3.39, -11.41], "O153": [4.05, -2.27, -11.42], "Al197": [-5.46, 4.72, -10.59], "Si144": [5.41, 3.26, 11.2], "O159": [5.24, 3.22, -11.47]}}], "higher_forms_with_the_passivant": {"charge 0": {"r²SCAN": [{"eV_higher": 0.17, "net_spin_moment_mu_B": 0, "new_bonds_angstrom": {"C14–F286": 1.46}}, {"eV_higher": 0.42, "net_spin_moment_mu_B": 0, "new_bonds_angstrom": {"C14–F286": 1.46, "O166–Al249": 1.95, "O256–Al261": 1.97, "Al261–F286": 2.12}, "broken_bonds_angstrom": {"Al249–O256": 3.23}}]}}, "run_times": ["r²SCAN relaxation in our DFT code, 12 runs (284 to 286 atoms): 49 to 259 s each on 16 vCPUs (AMD EPYC, Intel Xeon).", "search of the defect's forms with the learned potential PET-MAD, 5 runs (284 to 286 atoms): 333 to 754 s each on 16 vCPUs (AMD EPYC).", "r²SCAN single point with a search for lower states in our DFT code, 4 runs (284 to 285 atoms): 80 to 241 s each on 16 vCPUs (AMD EPYC, Intel Xeon).", "r²SCAN rough single points on the proposed forms in our DFT code, 11 runs (284 to 286 atoms): 55 to 419 s each on 16 vCPUs (AMD EPYC, Intel Xeon, Intel Xeon 6975P-C).", "HSE06 relaxation in our DFT code, 4 runs (284 to 285 atoms): 221 to 418 s each on 16 vCPUs (AMD EPYC, Intel Xeon).", "HSE06 single point with a search for lower states in our DFT code, 4 runs (284 to 285 atoms): 27 to 33 s each on one H200.", "HISS single point with a search for lower states in our DFT code, 4 runs (284 to 285 atoms): 41 to 77 s each on one H200.", "TASK single point with a search for lower states in our DFT code, 4 runs (284 to 285 atoms): 85 to 245 s each on 16 vCPUs (AMD EPYC, Intel Xeon).", "relaxations with a learned potential, and not DFT, 8 runs (285 to 286 atoms): 6 to 15 s each on one shared H100.", "r²SCAN single point with a search for lower states in our DFT code, 8 runs (285 to 286 atoms): 10 to 18 s each on one H100.", "r²SCAN relaxation in our DFT code, 22 runs (285 to 286 atoms): 10 to 29 s each on one H100.", "HSE06 relaxation in our DFT code, 5 runs (285 to 286 atoms): 15 to 33 s each on one H100.", "HSE06 single point with a search for lower states in our DFT code, 4 runs (285 to 286 atoms): 30 to 42 s each on one H100.", "HISS single point with a search for lower states in our DFT code (285 atoms): 44 s on one H100."]}